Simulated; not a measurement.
{"formula": "ThB2O5", "space_group": "C2/c", "property": "lattice thermal conductivity", "of": {"temperature_K": 600}, "method": {"name": "the phonons' Boltzmann equation with three-phonon, four-phonon and isotope scattering, and wave-like tunnelling between branches, on forces from r²SCAN", "program": "The DFT code, phono3py 4.13 and FourPhonon 1.3, with our own scripts for the force constants", "known_error": "In our tests near 300 K, some in PBEsol, crystals that were too anharmonic for this method or had imaginary modes came out at 0.3 to 4 times the measured value."}, "notes": ["The crystal is taken as perfectly ordered, and any mixing of its elements on one kind of site, as in a solid solution, would usually lower the conductivity, and greatly if their masses differ widely.", "Wavevectors q are in the reciprocal axes of the conventional cell.", "The vibrations are calculated without spin–orbit coupling, which can shift them with such heavy atoms.", "The remaining notes are on the crystal's structure and ground state.", "The gap in r²SCAN is typically 20 to 30% too narrow, by our tests."], "caution": "Some of these results are doubtful; see the notes after them.", "structure": {"cell": {"a": 11.586, "b": 6.956, "c": 10.301, "beta": 101.52}, "sites": [["Th", "8f", 0.1818, 0.2009, 0.3066], ["B", "8f", 0.0254, 0.2542, 0.5], ["B", "8f", 0.1341, 0.3031, 0.8581], ["O", "8f", 0.024, 0.1949, 0.1253], ["O", "8f", 0.0361, 0.325, 0.9108], ["O", "8f", 0.1459, 0.2529, 0.5309], ["O", "8f", 0.1827, 0.4615, 0.8108], ["O", "8f", 0.1858, 0.1316, 0.8405]], "relaxed_in": "r²SCAN", "starting_structure": "a calculated one from the Materials Project"}, "values": {"conductivity_W_per_m_K": null}, "ground_state": {"method": "r²SCAN", "program": "dft", "energy_above_hull_meV_per_atom": 8, "magnetic_order": "none"}, "notes_on_the_results": {"notes": ["The conductivity isn't settled, since the calculation gives its phonons a mean width of 15.1% of their frequencies, counting none as over 100%, which is too wide for the method, whose limit is 8%. That width may be the method's error, since the crystal has stiff bonds, with phonons up to 1522 cm⁻¹, and where such bonds swing, as in a molecular ion, this method can overstate four-phonon scattering. Without four-phonon scattering, whose calculated rates are unsure once they are so high, the mean width would be 4.7%. The fitted force constants give no imaginary phonon.", "The solution itself came to 1.39 W/(m K), as a mean over directions. That and the figures below may be far off, and count as no values. In our tests, crystals that were too anharmonic mostly came out at 0.4 to 0.9 times their measured conductivities, but CuI at 4 times. The force constants were fitted to the forces in 70 randomly displaced supercells, with Born charges found by perturbation theory with r²SCAN.", "By direction, the solution came to 1.77 W/(m K) along a, 1.19 along b and 1.24 along c, and its principal values are 1.19, 1.20 and 1.77. The lowest lies along b.", "The heat capacity is 2.71 MJ/(m³ K). In displacements as large as classical thermal motion's, the cubic forces are 18% of the harmonic ones. The strongest bonds set that figure, which says little of a loosely held atom. Over all the modes, most of which carry little heat, the phonons' widths are on average 15.1% of their frequencies, and would be 4.7% without four-phonon scattering. Four-phonon collisions make 39% of the scattering of those that carry the heat.", "Half of the heat is carried by phonons below 49 cm⁻¹, and nine tenths below 464, in a spectrum that reaches 1522 and whose widest gap runs from 1064 to 1237. Half is carried by free paths of over 5.3 nm, in modes that hold 0.85% of the heat capacity. Half is carried by phonons that are faster than 3.4 km/s, and half by those that live longer than 1.5 ps. These medians follow whichever modes still carry the heat, so more scattering can raise them.", "By frequency, in steps of 100 cm⁻¹ from zero, the shares of the heat are 80, 3, 2, 5, 3 and 2%, with 5% above 600. By branch, counted from the lowest at each wavevector, the first 6 carry 30, 26, 16, 5, 2 and 1%, and the other 90 together 20%.", "These are the 8 modes with the largest shares of the heat on this mesh of 210 wavevectors, each with its number of equivalent wavevectors, its frequency, speed and lifetime, and their joint share: branch 2 at q = (0, 1/7, 1/5), ×4, 31 cm⁻¹, 5.2 km/s, 4.2 ps, 3.9%; branch 1 at q = (0, 1/7, 1/5), ×4, 28 cm⁻¹, 5.0 km/s, 3.4 ps, 3.0%; branch 1 at q = (1/3, 1/7, −1/5), ×4, 27 cm⁻¹, 4.1 km/s, 3.6 ps, 2.5%; branch 2 at q = (1/3, 0, −1/5), ×2, 26 cm⁻¹, 4.0 km/s, 5.8 ps, 2.4%; branch 2 at q = (1/3, 1/7, −1/5), ×4, 45 cm⁻¹, 4.5 km/s, 2.6 ps, 2.2%; branch 3 at q = (0, 0, 1/5), ×2, 28 cm⁻¹, 4.0 km/s, 7.2 ps, 2.1%; branch 3 at q = (0, 1/7, 1/5), ×4, 43 cm⁻¹, 5.5 km/s, 1.9 ps, 2.0%; branch 1 at q = (0, 2/7, 1/5), ×4, 35 cm⁻¹, 5.0 km/s, 2.6 ps, 2.0%. The modes nearest Γ also stand for the longer waves that the mesh misses, so their shares, and those of the lowest frequencies, depend on the mesh. The four-phonon rates are sampled at random, so the lifetime and share of a mode that is scattered mostly that way can be far off.", "It would be 46% higher without four-phonon scattering, 1% higher with one isotope of each element, and the same by relaxation times, which treat every collision as resisting the flow. Tunnelling between modes gives 44% of it, or 0.62 W/(m K), which is left out of the shares of the heat above. Our own correction for the longest sound waves, which phono3py's mesh samples poorly, gives 7% of the conductivity. In grains of 100 nm, whose walls scatter every phonon, it is 1.32 W/(m K), or 95% as much. That includes 0.62 W/(m K) of tunnelling, which was calculated again with the walls' scattering added to the modes' widths. Of the heat in those grains, tunnelling aside, half is carried below 51 cm⁻¹ and nine tenths below 473, and the lowest three branches carry 70%. With tunnelling, the conductivity within such a grain is 1.68 W/(m K) along a, 1.14 along b and 1.19 along c. Tunnelling isn't calculated again for the mean values without four-phonon scattering and with one isotope of each element, but is held at 0.62 W/(m K).", "By the fitted force constants, the lowest optical mode at Γ is 45 cm⁻¹, moving the atoms mostly along b, with 80% of its kinetic energy on Th and 17% on O; and the lowest mode of the waves that double the cell, at q = (0, 0, 1/2), is 23 cm⁻¹, moving the atoms mostly along b, with 73% of its kinetic energy on Th and 22% on O. Under 40 cm⁻¹ the fit can be off by tens of cm⁻¹, and can hide a weak instability. A mode can be low because its atoms are heavy, so these shares needn't show which atom is held most loosely.", "At 600 K its phonons are strongly damped. Heat then also shifts their frequencies, which is left out, and can change the value by a third or more. The widths and the four-phonon share may be too high, and the conductivity too low, since the crystal has stiff bonds, with phonons up to 1522 cm⁻¹, and where such bonds swing, as in a molecular ion, this method can overstate four-phonon scattering.", "A separate calculation of its harmonic spectrum, by frozen waves, found no imaginary mode at its own wavevectors."]}, "run_times": {"this_property": ["Drawing of randomly displaced supercells: 4 s on 4 vCPUs (AMD EPYC).", "r²SCAN single point, 8 runs: from 8 s (128 atoms, 2 k-points) to 35 s (160 atoms, 4 k-points) on 16 vCPUs (AMD EPYC), summing to 2.7 min.", "r²SCAN single point, 7 runs (160 atoms, 4 k-points): 3 to 4 s each on one H100 GPU, summing to 24 s.", "r²SCAN single point, 59 runs: from 22 s (96 atoms, 4 k-points) to 2.5 min (160 atoms, 4 k-points) on 4 vCPUs, summing to 51 min.", "r²SCAN DFPT permittivity and Born charges with their ground state (32 atoms, 30 k-points, further k-points of its own for the field's response): 38 s on 4 vCPUs (Intel Xeon 6975P-C).", "phono3py and FourPhonon, phonon Boltzmann transport with three-phonon scattering and randomly sampled four-phonon processes, after a fit of force constants to given forces (32 atoms, 210 three-phonon q-points): 16 min on 16 vCPUs (AMD EPYC).", "Together these used 8.5 vCPU-hours and 24 s of an H100."]}}